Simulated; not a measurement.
{"series": "the reactions of one O vacancy (at O177, a vacancy of O) in a stack of amorphous Al₂O₃ on bixbyite In₂O₃(001), by the reagent", "what_changes": "the reagent", "about": "These values are gathered from the members' own records, and the series may have further members that aren't given here. A pair of members is compared in the methods that have both. The methods disagree on it if two put it in opposite orders, each by more than any stated margin, and it's otherwise too close to tell if one is within that margin. Signs are counted likewise. A percentage is null where the mean size is within the margin. Agreement between methods doesn't show that they're right.", "quantities": [{"quantity": "the barrier from the start, in eV", "methods_and_checks": [{"for": ["H that leaves"], "about": "Plane-wave PAW DFT, with waves that fade out about a cutoff of 510 eV and end at 561, the one k-point (¼, ¼, ¼) and 0.01 eV of Gaussian smearing. A learned potential proposed each route, and r²SCAN and HSE06 each relaxed its ends and its elastic band, unless a member's note says otherwise. The other hybrids are single points on HSE06's path, and the other functionals on r²SCAN's. Each member has its own lowest route, so the partner atoms can differ, as well as what the series changes. A route has a start and an end. Each is this route's own local minimum, with the reactants or the products side by side, and their lowest form can lie well under it. Against 10 measured activation energies of H₂'s reaction with dangling bonds and of the H's loss, with zero-point terms, HSE06 was 0.35 eV off on average (16% of their size). That missed our marks, but beat predicting no change between like cases. The others' mean misses were: HISS 0.36 eV (17%), r²SCAN 0.39 eV (18%). At the Si and Ge of a channel, its barriers counted from H₂ in the gas were on average 0.33 eV too low (21%), and its energies to free an H atom 0.48 eV too high (18%). Some of the measured barriers count from H₂ dissolved in the oxide, which could move that first error by 0.1 eV (6%) either way. Those are all in Si, SiGe, SiC or SiO₂, and no other material's, passivant's or step's energy was checked. On amorphous Al₂O₃ on bixbyite In₂O₃(001): The disorder of so small a cell leaves a built-in field of about 0.5 V/nm in the film, in HSE06, which shifts its levels with depth."}, {"for": ["H₂"], "about": "Plane-wave PAW DFT, with waves that fade out about a cutoff of 510 eV and end at 561, the one k-point (¼, ¼, ¼) and 0.01 eV of Gaussian smearing. A learned potential proposed each route, and r²SCAN and HSE06 each relaxed its ends and its elastic band, unless a member's note says otherwise. The other hybrids are single points on HSE06's path, and the other functionals on r²SCAN's. Each member has its own lowest route, so the partner atoms can differ, as well as what the series changes. A route has a start and an end. Each is this route's own local minimum, with the reactants or the products side by side, and their lowest form can lie well under it. A site alone was relaxed once from the clean stack's structure, with no search for lower forms. Against 10 measured activation energies of H₂'s reaction with dangling bonds and of the H's loss, with zero-point terms, HSE06 was 0.35 eV off on average (16% of their size). That missed our marks, but beat predicting no change between like cases. The others' mean misses were: HISS 0.36 eV (17%), r²SCAN 0.39 eV (18%). At the Si and Ge of a channel, its barriers counted from H₂ in the gas were on average 0.33 eV too low (21%), and its energies to free an H atom 0.48 eV too high (18%). Some of the measured barriers count from H₂ dissolved in the oxide, which could move that first error by 0.1 eV (6%) either way. Those are all in Si, SiGe, SiC or SiO₂, and no other material's, passivant's or step's energy was checked. On amorphous Al₂O₃ on bixbyite In₂O₃(001): The disorder of so small a cell leaves a built-in field of about 0.5 V/nm in the film, in HSE06, which shifts its levels with depth."}], "members": [{"member": "H that leaves", "note": "The step is H in the O vacancy → the vacancy + H on a nearby anion, in a cell of charge +1. In r²SCAN another route's end, with the products placed otherwise, lies 0.37 eV under this one's, so the barrier from there is that much higher. The two paths differ in whether Al132–O175 changes, so some of the functionals' spread may come from that.", "HSE06": 1.89, "HISS": 2.14, "r²SCAN": 1.86}, {"member": "H₂", "note": "The step is the O vacancy + H₂ → 2 H on its cations.", "HSE06": 0.37, "HISS": 0.41, "r²SCAN": 0.3, "r²SCAN+rVV10": 0.3, "RPBE": 0.34}], "agreement": {"margin": 0.05, "all methods": {"on_each_member's_sign": {"agree": 2, "disagree": 0}, "on_each_pair's_order": {"agree": 1, "disagree": 0}}, "HISS against HSE06": {"on_each_member's_sign": {"agree": 2, "disagree": 0}, "on_each_pair's_order": {"agree": 1, "disagree": 0}, "mean_difference": 0.145, "mean_absolute_difference_as_percent_of_the_mean_size": 12.8, "mean_absolute_difference_in_changes_between_members_as_percent_of_their_mean_size": 13.8}, "r²SCAN against HSE06": {"on_each_member's_sign": {"agree": 2, "disagree": 0}, "on_each_pair's_order": {"agree": 1, "disagree": 0}, "mean_difference": -0.05, "mean_absolute_difference_as_percent_of_the_mean_size": 4.4, "mean_absolute_difference_in_changes_between_members_as_percent_of_their_mean_size": 2.6}}}, {"quantity": "the reverse barrier, in eV", "methods_and_checks": [{"for": ["H that leaves"], "about": "Plane-wave PAW DFT, with waves that fade out about a cutoff of 510 eV and end at 561, the one k-point (¼, ¼, ¼) and 0.01 eV of Gaussian smearing. A learned potential proposed each route, and r²SCAN and HSE06 each relaxed its ends and its elastic band, unless a member's note says otherwise. The other hybrids are single points on HSE06's path, and the other functionals on r²SCAN's. Each member has its own lowest route, so the partner atoms can differ, as well as what the series changes. A route has a start and an end. Each is this route's own local minimum, with the reactants or the products side by side, and their lowest form can lie well under it. Against 10 measured activation energies of H₂'s reaction with dangling bonds and of the H's loss, with zero-point terms, HSE06 was 0.35 eV off on average (16% of their size). That missed our marks, but beat predicting no change between like cases. The others' mean misses were: HISS 0.36 eV (17%), r²SCAN 0.39 eV (18%). At the Si and Ge of a channel, its barriers counted from H₂ in the gas were on average 0.33 eV too low (21%), and its energies to free an H atom 0.48 eV too high (18%). Some of the measured barriers count from H₂ dissolved in the oxide, which could move that first error by 0.1 eV (6%) either way. Those are all in Si, SiGe, SiC or SiO₂, and no other material's, passivant's or step's energy was checked. On amorphous Al₂O₃ on bixbyite In₂O₃(001): The disorder of so small a cell leaves a built-in field of about 0.5 V/nm in the film, in HSE06, which shifts its levels with depth."}, {"for": ["H₂"], "about": "Plane-wave PAW DFT, with waves that fade out about a cutoff of 510 eV and end at 561, the one k-point (¼, ¼, ¼) and 0.01 eV of Gaussian smearing. A learned potential proposed each route, and r²SCAN and HSE06 each relaxed its ends and its elastic band, unless a member's note says otherwise. The other hybrids are single points on HSE06's path, and the other functionals on r²SCAN's. Each member has its own lowest route, so the partner atoms can differ, as well as what the series changes. A route has a start and an end. Each is this route's own local minimum, with the reactants or the products side by side, and their lowest form can lie well under it. A site alone was relaxed once from the clean stack's structure, with no search for lower forms. Against 10 measured activation energies of H₂'s reaction with dangling bonds and of the H's loss, with zero-point terms, HSE06 was 0.35 eV off on average (16% of their size). That missed our marks, but beat predicting no change between like cases. The others' mean misses were: HISS 0.36 eV (17%), r²SCAN 0.39 eV (18%). At the Si and Ge of a channel, its barriers counted from H₂ in the gas were on average 0.33 eV too low (21%), and its energies to free an H atom 0.48 eV too high (18%). Some of the measured barriers count from H₂ dissolved in the oxide, which could move that first error by 0.1 eV (6%) either way. Those are all in Si, SiGe, SiC or SiO₂, and no other material's, passivant's or step's energy was checked. On amorphous Al₂O₃ on bixbyite In₂O₃(001): The disorder of so small a cell leaves a built-in field of about 0.5 V/nm in the film, in HSE06, which shifts its levels with depth."}], "members": [{"member": "H that leaves", "note": "The step is H in the O vacancy → the vacancy + H on a nearby anion, in a cell of charge +1. In r²SCAN another route's end, with the products placed otherwise, lies 0.37 eV under this one's, so the barrier from there is that much higher. The two paths differ in whether Al132–O175 changes, so some of the functionals' spread may come from that.", "HSE06": 1.06, "HISS": 1.14, "r²SCAN": 0.95}, {"member": "H₂", "note": "The step is the O vacancy + H₂ → 2 H on its cations.", "HSE06": 0.73, "HISS": 0.83, "r²SCAN": 0.68, "r²SCAN+rVV10": 0.67, "RPBE": 0.66}], "agreement": {"margin": 0.05, "all methods": {"on_each_member's_sign": {"agree": 2, "disagree": 0}, "on_each_pair's_order": {"agree": 1, "disagree": 0}}, "HISS against HSE06": {"on_each_member's_sign": {"agree": 2, "disagree": 0}, "on_each_pair's_order": {"agree": 1, "disagree": 0}, "mean_difference": 0.09, "mean_absolute_difference_as_percent_of_the_mean_size": 10.1, "mean_absolute_difference_in_changes_between_members_as_percent_of_their_mean_size": 6.1}, "r²SCAN against HSE06": {"on_each_member's_sign": {"agree": 2, "disagree": 0}, "on_each_pair's_order": {"agree": 1, "disagree": 0}, "mean_difference": -0.08, "mean_absolute_difference_as_percent_of_the_mean_size": 8.9, "mean_absolute_difference_in_changes_between_members_as_percent_of_their_mean_size": 18.2}}}, {"quantity": "the reaction energy, in eV", "methods_and_checks": [{"for": ["H that leaves"], "about": "Plane-wave PAW DFT, with waves that fade out about a cutoff of 510 eV and end at 561, the one k-point (¼, ¼, ¼) and 0.01 eV of Gaussian smearing. A learned potential proposed each route, and r²SCAN and HSE06 each relaxed its ends and its elastic band, unless a member's note says otherwise. The other hybrids are single points on HSE06's path, and the other functionals on r²SCAN's. Each member has its own lowest route, so the partner atoms can differ, as well as what the series changes. A route has a start and an end. Each is this route's own local minimum, with the reactants or the products side by side, and their lowest form can lie well under it. Against 10 measured activation energies of H₂'s reaction with dangling bonds and of the H's loss, with zero-point terms, HSE06 was 0.35 eV off on average (16% of their size). That missed our marks, but beat predicting no change between like cases. The others' mean misses were: HISS 0.36 eV (17%), r²SCAN 0.39 eV (18%). At the Si and Ge of a channel, its barriers counted from H₂ in the gas were on average 0.33 eV too low (21%), and its energies to free an H atom 0.48 eV too high (18%). Some of the measured barriers count from H₂ dissolved in the oxide, which could move that first error by 0.1 eV (6%) either way. Those are all in Si, SiGe, SiC or SiO₂, and no other material's, passivant's or step's energy was checked. On amorphous Al₂O₃ on bixbyite In₂O₃(001): The disorder of so small a cell leaves a built-in field of about 0.5 V/nm in the film, in HSE06, which shifts its levels with depth."}, {"for": ["H₂"], "about": "Plane-wave PAW DFT, with waves that fade out about a cutoff of 510 eV and end at 561, the one k-point (¼, ¼, ¼) and 0.01 eV of Gaussian smearing. A learned potential proposed each route, and r²SCAN and HSE06 each relaxed its ends and its elastic band, unless a member's note says otherwise. The other hybrids are single points on HSE06's path, and the other functionals on r²SCAN's. Each member has its own lowest route, so the partner atoms can differ, as well as what the series changes. A route has a start and an end. Each is this route's own local minimum, with the reactants or the products side by side, and their lowest form can lie well under it. A site alone was relaxed once from the clean stack's structure, with no search for lower forms. Against 10 measured activation energies of H₂'s reaction with dangling bonds and of the H's loss, with zero-point terms, HSE06 was 0.35 eV off on average (16% of their size). That missed our marks, but beat predicting no change between like cases. The others' mean misses were: HISS 0.36 eV (17%), r²SCAN 0.39 eV (18%). At the Si and Ge of a channel, its barriers counted from H₂ in the gas were on average 0.33 eV too low (21%), and its energies to free an H atom 0.48 eV too high (18%). Some of the measured barriers count from H₂ dissolved in the oxide, which could move that first error by 0.1 eV (6%) either way. Those are all in Si, SiGe, SiC or SiO₂, and no other material's, passivant's or step's energy was checked. On amorphous Al₂O₃ on bixbyite In₂O₃(001): The disorder of so small a cell leaves a built-in field of about 0.5 V/nm in the film, in HSE06, which shifts its levels with depth."}], "members": [{"member": "H that leaves", "note": "The step is H in the O vacancy → the vacancy + H on a nearby anion, in a cell of charge +1. In r²SCAN another route's end, with the products placed otherwise, lies 0.37 eV under this one's, so the barrier from there is that much higher. The two paths differ in whether Al132–O175 changes, so some of the functionals' spread may come from that.", "HSE06": 0.83, "HISS": 1.0, "r²SCAN": 0.92}, {"member": "H₂", "note": "The step is the O vacancy + H₂ → 2 H on its cations.", "HSE06": -0.36, "HISS": -0.42, "r²SCAN": -0.38, "r²SCAN+rVV10": -0.37, "RPBE": -0.32}], "agreement": {"margin": 0.05, "all methods": {"on_each_member's_sign": {"agree": 2, "disagree": 0}, "on_each_pair's_order": {"agree": 1, "disagree": 0}}, "HISS against HSE06": {"on_each_member's_sign": {"agree": 2, "disagree": 0}, "on_each_pair's_order": {"agree": 1, "disagree": 0}, "mean_difference": 0.055, "mean_absolute_difference_as_percent_of_the_mean_size": 19.3, "mean_absolute_difference_in_changes_between_members_as_percent_of_their_mean_size": 19.3}, "r²SCAN against HSE06": {"on_each_member's_sign": {"agree": 2, "disagree": 0}, "on_each_pair's_order": {"agree": 1, "disagree": 0}, "mean_difference": 0.035, "mean_absolute_difference_as_percent_of_the_mean_size": 9.2, "mean_absolute_difference_in_changes_between_members_as_percent_of_their_mean_size": 9.2}}}]}